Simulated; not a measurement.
{"property": "binding energies and charge levels of a defect pair", "host": "monoclinic HfO₂", "formula": "HfO2", "space_group": "P2_1/c", "defect": "La on a site of Hf next to Y on a site of Hf", "symbol": "La_Hf–Y_Hf", "method": "The defects' values and the gaps are calculated by DFT, and not measured. The main ones are the hybrid HSE06's, with PBE0's and r²SCAN's beside them where those were obtained. The program is the DFT code, a plane-wave PAW code, at 420 eV, with one mean-value k-point in each supercell. In every functional the cell is held at r²SCAN's lattice, and the host's sites and the distances between them are r²SCAN's. At each charge r²SCAN relaxed many starts in the small cell (sites, bonds made or broken, spins and random moves), and the best of those in the main cell. HSE06 then relaxed the best few at the charges that might be stable, with further starts where a carrier might settle on one atom. PBE0, whose gap is wider, relaxed HSE06's lowest states again. Charged cells have Kumagai and Oba's correction (Phys. Rev. B 89, 195205), by our own code, with the static permittivity. Band edges are the perfect crystal's in the same functional, a hybrid's from a coarse mesh plus r²SCAN's change to a fine one, and they aren't shifted to the measured gap. As a check of the size, r²SCAN's lowest structures were relaxed again in the large cell. There is no spin–orbit coupling, dispersion term or vibrational energy. Each run's spin is collinear and fixed. Open shells with no net spin were tried only on dangling bonds in a covalent crystal, or where some moments had turned over by themselves. Holes on separate anions were mostly tried only with parallel spins, so their net spin is undecided.", "known_error": "Against 60 measured levels of pairs, most of them in Si and none a deep one in an oxide, this method's HSE06 missed by 0.09 eV on average and by at most 0.42, so close levels or spins may be in the wrong order, and 14 of the 60 came out metastable or at or beyond a band's edge. Against 18 measured binding energies HSE06 missed by 0.21 eV on average and by at most 0.74, nearly always binding too strongly. Other functionals' values weren't checked against measurements. Levels in wide-gap oxides and nitrides are probably less sure, since they move with the share of exact exchange. The large cell moved about 95% of r²SCAN's levels and bindings by 0.09 eV or less, though it tends to move a layered host's further. Searching 61 defects again, with three times the random moves, found a lower state in HSE06 for 5 of them, by 0.2 to 0.5 eV, and at 7 of 183 stable charges.", "definitions": "The two parts are nearest neighbours of their kinds of site, and an interstitial lies beside its partner or on an atom beside it. A binding energy is the separate parts' energy less the pair's, so it's positive where they attract. At a fixed charge the parts share it in the cheapest way that their counted states allow, which may leave a hole (h⁺) or an electron (e⁻) to the crystal. At a given Fermi level each has its own stable charge, and electrons come and go at that level. A neutral defect is the lowest of its neutral state and its charged ones with their carriers given to the crystal, at the band's edge or self-trapped. Each charge has the lowest sites, shape and spin that were found for it, so a level may join states on unlike sites. Levels are thermodynamic. Stable charges, structures and unlabelled values are HSE06's. A level at or just beyond an edge is of a localised state, and may lie inside the real gap, above all where HSE06's is too narrow. Another functional's values are for the same charges, from its own valence band, and may lie outside its own gap. They're left out where no such state was obtained in it, or its lowest isn't counted. A state isn't counted if a carrier has over 30% of its weight spread on the far half of the atoms, so shallow, hydrogen-like levels are missing, and such a donor or acceptor shows as charged across the gap. Nor is one in which the host breaks down at an extreme charge, by joining its anions with more holes than the parts bring or by further atoms leaving their sites, though most that have a milder charge's shape do count, as do most pairs with v_O at +2. Such states weren't searched in full. A state's energy is its cell's less the perfect cell's, with its electrons exchanged at the valence band's top and no reservoir for its atoms. Its nearest atoms are in Å from its middle. An atom's moment is the spin in its share of the cell, which can be a neighbour's dangling bond's. A small v is a vacancy.", "notes_with_values_in_HSE06_unless_they_name_another_method": ["Some of these results are doubtful; see the notes after them."], "band_gap_eV": {"HSE06": 5.69, "PBE0": 6.45, "r2SCAN": 4.59}, "binding_energies": {"at_fixed_charge": [{"reaction": "La_Hf(+1) + Y_Hf(0) → La_Hf–Y_Hf(+1)", "doubt": "Undecided, since in HSE06 it would move by -0.8 eV with the rearranged states that aren't counted.", "binding_eV": {"HSE06": 1.2}}, {"reaction": "La_Hf(0) + Y_Hf(0) → La_Hf–Y_Hf(0)", "doubt": "Undecided, since in HSE06 it would move by -0.4 eV with the rearranged states that aren't counted.", "binding_eV": {"HSE06": 0.96, "PBE0": 0.96}}, {"reaction": "La_Hf(-1) + Y_Hf(-1) → La_Hf–Y_Hf(-2)", "binding_eV": {"HSE06": -0.15, "PBE0": -0.15, "r2SCAN": -0.15, "r2SCAN_in_the_large_cell": -0.14}}], "by_fermi_level_in_HSE06": [{"fermi_level": "the host's own trapped hole's", "reaction": "La_Hf(+2) + Y_Hf(+1) + 2 e⁻ → La_Hf–Y_Hf(+1)", "doubt": "Undecided, since in HSE06 it would move by -1.4 eV with the rearranged states that aren't counted.", "binding_eV": {"HSE06": 0.95}}, {"fermi_level": "mid-gap", "reaction": "La_Hf(-1) + Y_Hf(-1) → La_Hf–Y_Hf(-2)", "binding_eV": {"HSE06": -0.15}}, {"fermi_level": "the conduction band's bottom", "reaction": "La_Hf(-1) + Y_Hf(-1) → La_Hf–Y_Hf(-2)", "binding_eV": {"HSE06": -0.15}}], "between_neutral_defects_in_HSE06": {"binding_eV": {"HSE06": 0.96}, "with_their_carriers_in_the_crystal": []}, "further_apart_in_r2SCAN": {"charge": -2, "about": "Some pairings beyond nearest neighbours, on the nearest pair's kinds of site, each relaxed once at its spin, with no search. A negative energy means that it's bound more strongly.", "pairings": [{"sites_apart_Å": 4.54, "energy_above_the_nearest_pair_eV": {"r2SCAN": -0.04}}]}}, "stable_charges_in_HSE06": [1, 0, -2], "charge_transition_levels": [{"transition": "(+1/0)", "above_valence_band_eV": {"HSE06": 0.59}, "below_conduction_band_in_HSE06_eV": 5.1}, {"transition": "(0/-2)", "above_valence_band_eV": {"HSE06": 1.16, "PBE0": 1.54, "r2SCAN": 0.33, "r2SCAN_in_the_large_cell": 0.33}, "below_conduction_band_in_HSE06_eV": 4.53}], "levels_of_metastable_charges_between": [{"transition": "(0/-1)", "above_valence_band_eV": {"HSE06": 1.31, "r2SCAN": 0.26}, "below_conduction_band_in_HSE06_eV": 4.37}, {"transition": "(-1/-2)", "above_valence_band_eV": {"HSE06": 1.0, "r2SCAN": 0.4}, "below_conduction_band_in_HSE06_eV": 4.68}], "parts_alone": {"La_Hf": {"stable_charges_in_HSE06": [2, 1, 0, -1], "charge_transition_levels": [{"transition": "(+2/+1)", "above_valence_band_eV": {"HSE06": 0.21, "PBE0": 0.59}, "below_conduction_band_in_HSE06_eV": 5.48}, {"transition": "(+1/0)", "above_valence_band_eV": {"HSE06": 0.35, "PBE0": 0.73}, "below_conduction_band_in_HSE06_eV": 5.34}, {"transition": "(0/-1)", "above_valence_band_eV": {"HSE06": 0.74, "PBE0": 1.12, "r2SCAN": 0.15, "r2SCAN_in_the_large_cell": 0.17}, "below_conduction_band_in_HSE06_eV": 4.95}]}, "Y_Hf": {"stable_charges_in_HSE06": [1, 0, -1], "charge_transition_levels": [{"transition": "(+1/0)", "above_valence_band_eV": {"HSE06": 0.25, "PBE0": 0.63}, "below_conduction_band_in_HSE06_eV": 5.44}, {"transition": "(0/-1)", "above_valence_band_eV": {"HSE06": 0.47, "PBE0": 0.85}, "below_conduction_band_in_HSE06_eV": 5.22}]}}, "states": [{"method": "HSE06", "charge": 1, "stable_for_fermi_levels_eV": [0.0, 0.59], "net_spin_μB": 1, "structure": "One O lies between the sites, with 1 O at 1.45 Å, 1 Hf at 2.18 Å and 1 Y at 2.23 Å. One La lies on a 7-fold site of Hf, with 7 O at 2.25 to 2.45 Å. One Y lies on a 7-fold site of Hf, with 7 O at 2.12 to 2.35 Å. A 3-fold site of O is empty, 1.05 Å from the O, 3.58 Å from the La and 2.21 Å from the Y. Its largest moments, in μB, are 0.52 on O and 0.42 on O.", "energy_eV": {"HSE06": 21343.774}, "of_which_Kumagai_Oba_correction_eV": -0.002, "nearest_atoms": ["O -1.14 0.30 -0.53", "La 2.28 1.10 0.18", "Y 0.01 -1.58 -0.18", "O -1.10 -0.32 -1.83", "O -1.91 -2.43 -0.50", "Hf -2.97 1.28 0.13", "O 0.76 -2.96 1.32", "O 1.19 -3.01 -1.41", "O 3.44 2.91 -0.51", "O 1.43 -0.35 -1.45", "O 0.89 -0.37 1.54", "Hf -0.36 0.89 2.58", "O 4.42 0.17 0.60", "O -2.10 1.77 1.99", "O 3.02 1.92 2.30", "O 1.06 2.38 -1.48", "O 0.57 2.40 1.32", "O -1.78 2.85 -0.44", "O -3.65 -0.23 -1.19", "O -1.57 -0.68 3.08", "Hf 0.49 0.90 -2.85", "O -3.94 -0.31 1.40", "O 6.27 -0.26 1.46"], "next_state_found": {"method": "HSE06", "higher_by_eV": {"HSE06": 0.85}, "net_spin_μB": 1, "structure": "One La lies on a 7-fold site of Hf, with 7 O at 2.22 to 2.61 Å. One Y lies on a 7-fold site of Hf, with 7 O at 2.13 to 2.43 Å. Those two atoms are 3.50 Å apart. Of the host's other atoms, these have drawn together: O–O from 2.57 to 1.48 Å. Of the host's other atoms, these have drawn apart: O–Hf from 2.04 to 2.71 Å. Its largest moments, in μB, are 0.79 on O."}}, {"method": "HSE06", "charge": 0, "stable_for_fermi_levels_eV": [0.59, 1.16], "net_spin_μB": 0, "structure": "One O lies between the sites, with 1 O at 1.45 Å, 1 Hf at 2.19 Å and 1 Y at 2.23 Å. One La lies on a 7-fold site of Hf, with 7 O at 2.24 to 2.45 Å. One Y lies on a 7-fold site of Hf, with 7 O at 2.12 to 2.36 Å. A 3-fold site of O is empty, 1.06 Å from the O, 3.52 Å from the La and 2.22 Å from the Y.", "energy_eV": {"HSE06": 21344.365}, "of_which_Kumagai_Oba_correction_eV": 0, "nearest_atoms": ["O -1.12 0.30 -0.53", "La 2.23 1.12 0.19", "Y 0.02 -1.58 -0.18", "O -1.09 -0.33 -1.84", "O -1.90 -2.42 -0.49", "Hf -2.96 1.28 0.14", "O 0.78 -2.97 1.32", "O 1.20 -3.02 -1.41", "O 4.20 0.13 0.59", "O 1.43 -0.37 -1.46", "O 0.86 -0.38 1.56", "O 3.44 2.92 -0.51", "Hf -0.36 0.90 2.60", "O -2.11 1.76 2.00", "O 3.04 1.93 2.30", "O 0.54 2.43 1.34", "O 1.04 2.41 -1.50", "O -1.76 2.85 -0.44", "O -3.63 -0.23 -1.19", "O -1.57 -0.68 3.10", "Hf 0.50 0.89 -2.86", "O -3.92 -0.31 1.41"], "next_state_found": {"method": "HSE06", "higher_by_eV": {"HSE06": 0.23}, "net_spin_μB": 0, "structure": "One La lies on a 7-fold site of Hf, with 7 O at 2.22 to 2.56 Å. One Y lies 0.33 Å from a 7-fold site of Hf, with 7 O at 2.11 to 2.46 Å. Those two atoms are 3.89 Å apart. Of the host's other atoms, these have drawn together: O–O from 2.53 to 1.47 Å and O–Hf from 3.57 to 2.83 Å."}}, {"method": "HSE06", "charge": -1, "stable_for_fermi_levels_eV": null, "net_spin_μB": 1, "structure": "One La lies on a 7-fold site of Hf, with 7 O at 2.24 to 2.44 Å. One Y lies on a 7-fold site of Hf, with 7 O at 2.14 to 2.46 Å. Those two atoms are 3.89 Å apart. Its largest moments, in μB, are 0.55 on O and 0.38 on O.", "energy_eV": {"HSE06": 21345.677}, "of_which_Kumagai_Oba_correction_eV": 0.16}, {"method": "HSE06", "charge": -2, "stable_for_fermi_levels_eV": [1.16, 5.69], "net_spin_μB": 0, "structure": "One La lies on a 7-fold site of Hf, with 7 O at 2.23 to 2.43 Å. One Y lies on a 7-fold site of Hf, with 7 O at 2.17 to 2.35 Å. Those two atoms are 3.49 Å apart.", "energy_eV": {"HSE06": 21346.68}, "of_which_Kumagai_Oba_correction_eV": 0.519, "nearest_atoms": ["La 1.12 -1.32 0.19", "Y -1.12 1.32 -0.19", "O -2.34 2.96 0.55", "O -2.99 0.26 -0.51", "O 3.09 -2.32 0.58", "O -0.53 -0.12 1.42", "O 2.26 0.50 -0.52", "O -1.94 2.05 -2.19", "O 0.50 2.56 -1.27", "O -0.06 -0.19 -1.58", "O 0.28 -2.87 -1.32", "O 0.06 2.46 1.49", "O 1.93 -0.54 2.31", "O -0.15 -2.93 1.49"], "next_state_found": {"method": "HSE06", "higher_by_eV": {"HSE06": 0.07}, "net_spin_μB": 0, "structure": "One La lies on a 7-fold site of Hf, with 7 O at 2.24 to 2.45 Å. One Y lies on a 7-fold site of Hf, with 7 O at 2.17 to 2.32 Å. Those two atoms are 3.92 Å apart."}}], "search": {"charges_tried": [-4, -3, -2, -1, 0, 1, 2], "r2SCAN_relaxations_in_the_small_cell": 434, "r2SCAN_relaxations_in_the_main_cell": 31, "HSE06_relaxations": 34}, "host_crystal": {"lattice": "relaxed in r²SCAN", "primitive_cell_Å": ["5.1140 0.0000 -0.0063", "0.0000 5.1815 0.0000", "-0.8642 0.0000 5.2243"], "atoms_Å": ["Hf 0.8923 0.2168 1.5230", "Hf 3.3574 4.9648 3.6950", "Hf 3.7896 2.8075 1.0828", "Hf 0.4602 2.3740 4.1351", "O -0.1845 3.8465 2.7241", "O 4.4343 1.3350 2.4938", "O 4.0022 1.2557 5.1060", "O 0.2476 3.9258 0.1120", "O 1.6318 0.8613 3.4243", "O 2.6180 4.3202 1.7937", "O 2.1859 3.4521 4.4058", "O 2.0639 1.7294 0.8121"], "static_permittivity_in_r2SCAN_xx_yy_zz": [19.8, 18.3, 15.0], "supercells": {"small": {"atoms": 96, "nearest_image_Å": 10.6}, "main": {"atoms": 144, "nearest_image_Å": 12.4, "matrix": [[-1, 2, -1], [1, 2, 1], [2, -1, -1]], "k_point": [0.23, -0.23, -0.208]}, "large": {"atoms": 288, "nearest_image_Å": 15.9}}}, "notes_on_the_results": {"notes_with_values_in_HSE06_unless_they_name_another_method": ["La_Hf–Y_Hf(+1) has more of the host's atoms off their sites than at -2, so its further carriers may be held by the rearranged host as much as by the defect.", "La_Hf–Y_Hf(+1) wasn't searched in full, and its shape wasn't carried to further charges.", "La_Hf–Y_Hf(0) has more of the host's atoms off their sites than at -2, so its further carriers may be held by the rearranged host as much as by the defect.", "La_Hf(+1) has a state in which atoms of the host have joined or left their sites to take the further holes, which isn't counted. It would lie under the less positive charges for a Fermi level below 0.79 eV. The state that is given lies 0.49 eV above it.", "La_Hf(+2) has a state in which atoms of the host have joined or left their sites to take the further holes, which isn't counted. It would lie under the less positive charges for a Fermi level below 0.55 eV. The state that is given lies 0.54 eV above it.", "Y_Hf(+1) has a state in which atoms of the host have joined or left their sites to take the further holes, which isn't counted. It would lie under the less positive charges for a Fermi level below 0.79 eV. The state that is given lies 0.87 eV above it.", "Y_Hf(+2) has a state in which atoms of the host have joined or left their sites to take the further holes, which isn't counted. It would lie under the less positive charges for a Fermi level below 0.56 eV.", "In HSE06 the host traps a hole by itself, 0.10 eV from the band's edge, so a further one that a defect holds no more than 0.05 eV deeper isn't counted."]}, "run_times": ["search of many r²SCAN relaxations, four at a time, in the small cell, 9 runs (96 atoms): 1,444 to 4,708 s each on 16 vCPUs (AMD EPYC, Intel Xeon).", "r²SCAN relaxation, in the main cell, 33 runs: 79 to 816 s each on 8 vCPUs (AMD EPYC, Intel Xeon).", "HSE06 band edges, in the primitive cell (12 atoms): 17 s on 32 vCPUs (AMD EPYC).", "r²SCAN band edges, in the primitive cell, 2 runs (12 atoms): 8 to 42 s each on 32 vCPUs (AMD EPYC).", "HSE06 relaxation, in the main cell, 35 runs: 7 to 43 s each on one H100.", "r²SCAN relaxation, in the large cell: 94 s on 32 vCPUs (AMD EPYC).", "r²SCAN relaxation, in the large cell, 3 runs: 7 to 18 s each on one H100.", "PBE0 relaxation, in the main cell, 4 runs: 6 to 13 s each on one H100.", "PBE0 band edges, in the primitive cell (12 atoms): 15 s on 32 vCPUs (AMD EPYC)."]}